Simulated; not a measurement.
{"formula": "Ho(OH)3", "space_group": "P6_3/m", "property": "Seebeck coefficient against doping and temperature", "of": {"carriers": "electrons"}, "method": {"name": "Boltzmann equation at a constant relaxation time, on HSE06's bands without spin–orbit coupling, as our own script fitted them to its levels and r²SCAN's", "program": "Our DFT code and BoltzTraP2 26.3.1", "known_error": "In our only tests with gaps over 1 eV in r²SCAN, on three oxides and TiCoSb, whose gaps reach 2.2 eV, it fell short of all 14 measured coefficients, typically by a third. Those tests were with spin–orbit coupling."}, "notes": ["BoltzTraP2 interpolated the bands from 75 k-points that symmetry leaves distinct, and misses further points near the edges by about 1 meV.", "Each mass is that of one parabolic band with as many electrons and the same conductivity or Seebeck coefficient.", "The values without an axis are for grains of all orientations side by side.", "While one sign of carrier conducts, the coefficient depends on how the relaxation time changes with energy, and not on its length. The second set of values has scattering in proportion to the density of states, which in doped crystals missed measurements by more, nearly always falling short, and sometimes had the wrong sign.", "The highest power factor is sought among the dopings of 10¹⁷ to 10²¹ per cm³ that give the coefficient the carriers' own sign, and leave the Fermi level within 0.5 eV of the gap.", "Doping only moves the Fermi level in the static crystal's bands, which is crude at 10²¹ per cm³. Phonon drag and polarons are left out, and whether the crystal can be so doped or so heated isn't calculated.", "The remaining notes are on the crystal's structure and ground state.", "Ho is calculated as trivalent, with its 4f electrons held in the core, so their moment and levels are left out. Its PAW file is pslibrary's, regenerated with an added f projector that was set by agreement with VASP.", "The gap in r²SCAN is usually too narrow, but the 4f levels that are left out, above all Pr's and Tb's, can really lie inside a wide gap, and make the real one narrower still."], "caution": "Some of these results are doubtful; see the notes after them.", "values": {"net_doping_per_cm3": [1e+18, 1e+19, 1e+20, 1e+21], "seebeck_coefficient_microvolt_per_K": {"300 K": [-418, -227, -76, null], "600 K": [-509, -313, -136, null], "900 K": [-564, -366, -181, null]}, "seebeck_coefficient_with_scattering_by_density_of_states_microvolt_per_K": {"300 K": [-367, -181, -47, null], "600 K": [-457, -262, -93, null], "900 K": [-508, -312, -129, null]}, "seebeck_coefficient_by_axis_microvolt_per_K": {"a": {"300 K": [-418, -226, -76, null], "600 K": [-509, -313, -136, null], "900 K": [-562, -365, -179, null]}, "c": {"300 K": [-419, -227, -77, null], "600 K": [-511, -315, -138, null], "900 K": [-566, -369, -184, null]}}, "conductivity_over_relaxation_time_1e18_per_ohm_m_s": {"300 K": [0.049, 0.49, 4.6, null], "600 K": [0.046, 0.46, 4.4, null], "900 K": [0.044, 0.44, 4.2, null]}, "conductivity_over_relaxation_time_by_axis_1e18_per_ohm_m_s": {"a": {"300 K": [0.048, 0.47, 4.4, null], "600 K": [0.045, 0.45, 4.3, null], "900 K": [0.042, 0.42, 4.0, null]}, "c": {"300 K": [0.051, 0.51, 4.8, null], "600 K": [0.049, 0.49, 4.7, null], "900 K": [0.047, 0.47, 4.5, null]}}, "fermi_level_above_the_conduction_band_bottom_eV": {"300 K": [-0.06, 0.01, 0.13, null], "600 K": [-0.18, -0.05, 0.11, null], "900 K": [-0.32, -0.13, 0.08, null]}, "conductivity_mass_in_electron_masses": {"300 K": [0.58, 0.58, 0.62, null], "600 K": [0.61, 0.61, 0.64, null], "900 K": [0.64, 0.65, 0.67, null]}, "seebeck_mass_in_electron_masses": {"300 K": [0.56, 0.56, 0.57, null], "600 K": [0.57, 0.57, 0.58, null], "900 K": [0.57, 0.57, 0.58, null]}, "highest_power_factor_over_relaxation_time_1e10_W_per_m_K2_s": {"300 K": 3.0, "600 K": 8.2, "900 K": 14}, "doping_at_that_power_factor_per_cm3": {"300 K": 3e+19, "600 K": 1e+20, "900 K": 2e+20}, "seebeck_coefficient_at_that_power_factor_microvolt_per_K": {"300 K": -136, "600 K": -136, "900 K": -143}, "gap_of_these_bands_eV": 5.51}, "structure": {"cell": {"a": 6.231, "c": 3.501}, "sites": [["Ho", "2c", "1/3", "2/3", 0.25], ["O", "6h", 0.396, 0.0842, 0.25], ["H", "6h", 0.2764, 0.1389, 0.25]], "relaxed_in": "r²SCAN", "starting_structure": "a measured one from the Crystallography Open Database"}, "ground_state": {"method": "r²SCAN", "program": "our DFT code", "energy_above_hull_meV_per_atom": 0, "magnetic_order_without_4f_moments": "none"}, "notes_on_the_results": {"notes": ["The bands are r²SCAN's, corrected by a fit to HSE06's own levels at 60 k-points. Near the edges the fit misses a point that is left out of it by about 1 meV, on average.", "The bands have a gap of 5.51 eV, against a gap of 4.37 eV in r²SCAN. The 4f electrons of Ho are held in the core. That leaves out their moments, which would scatter the carriers, and their levels, which may lie in the gap and trap them.", "Within 0.3 eV of their bottom, the conduction bands have minima at Γ (one valley).", "These bands leave out spin–orbit coupling, which our DFT code can't give with the PAW files that we made to hold 4f in the core. It would change the coefficient wherever it splits or moves a band's edge. In VASP's r²SCAN, the bands have a gap of 4.33 eV with it, and a gap of 4.34 eV without.", "A null Seebeck coefficient at one doping is where the Fermi level would lie over 0.5 eV beyond the gap, which wasn't calculated.", "The remaining notes are on the crystal's structure and ground state.", "Learned potentials relaxed some other structures of this formula and put them higher, and DFT didn't calculate them, so one may still be lower."]}, "run_times": {"this_property": ["Our DFT code, r²SCAN single point with band energies, 4 runs (14 atoms, 112 k-points): from 5 s (bands at 12 k-points) to 7 s (bands at 44 k-points) on 4 vCPUs (AMD EPYC), summing to 24 s.", "Gaussian-process model of a hybrid's correction to the bands, 3 runs: 1 s each on 4 vCPUs (Intel Xeon), summing to 3 s.", "Our DFT code, HSE06 single point with band energies, 2 runs (14 atoms, 54 k-points, light settings): 77 s (bands at 20 k-points) and 2.3 min (bands at 28 k-points) on 16 vCPUs (AMD EPYC).", "BoltzTraP2, band interpolation and Boltzmann transport (14 atoms, 5 bands, 75 irreducible k-points): 5 s on 4 vCPUs (Intel Xeon).", "BoltzTraP2, band interpolation and search for valleys (14 atoms, 5 bands, 75 irreducible k-points): 2 s on 4 vCPUs (Intel Xeon).", "Together these used 60 vCPU-minutes."]}}